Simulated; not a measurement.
{"formula": "MgSiP2", "space_group": "Pna2_1", "property": "point defect", "of": {"defect": "Mn on Mg's site"}, "method": {"name": "HSE06 supercell at one k-point, with the atoms held where r²SCAN left them after a search in PBEsol, and corrected for its size", "program": "VASP 6.6.1, with our DFT code for the band gap and the permittivities, and pydefect 0.10.1 for the correction", "known_error": "Twelve levels of V to Ni in five semiconductors, none an oxide or halide, lay 0.2 eV too near the valence band on average and up to 0.75."}, "notes": ["Charges from +3 to −3 were calculated, in a supercell of 64 atoms whose images lie 12.2 Å apart. There, at one mean-value k-point, away from Γ, VASP relaxed 38 defect structures with PBEsol, and then, with r²SCAN, the best at each charge that the defect held. A relaxation stops, often at its first step in the second functional, once it is predicted to gain under 4 meV more in the first or 8 meV in the second, and that gain is counted. One that runs out of steps may have up to 50 meV left. The size correction (after Kumagai and Oba) uses a static permittivity of 9.7 to 10.4 by axis.", "VASP then ran HSE06 on four of the defect's structures and on the perfect cell, with the atoms held. Those are the states that were stable in r²SCAN or might become so, with any other spin that lay lowest in PBEsol but that neither of the two could hold, and the hybrid hasn't tested any other charge. The valence-band top is the perfect cell's highest level, moved by r²SCAN's step from its k-point to the true top, and the gap of 2.5 eV is HSE06's by our DFT code.", "Where Mn has a partly filled d or f shell, its levels are less sure, since its structures and spins come from semilocal functionals, and a hybrid too can misplace such a shell.", "Only the nearest neighbours are listed, so longer bonds may be left out.", "The remaining notes are on the crystal's structure and ground state.", "The gap in r²SCAN is typically 20 to 30% too narrow, by our tests."], "caution": "Some of these results are doubtful; see the notes after them.", "values": {"host_band_gap_eV": 2.54, "stable_charges": [0], "transition_levels": []}, "structure": {"cell": {"a": 6.574, "b": 8.04, "c": 6.349}, "sites": [["Mg", "4a", 0.0881, 0.1205, 0], ["Si", "4a", 0.0694, 0.626, 0.0038], ["P", "4a", 0.0524, 0.6072, 0.3593], ["P", "4a", 0.1029, 0.1458, 0.3997]], "relaxed_in": "r²SCAN", "starting_structure": "a calculated one from the Alexandria database"}, "ground_state": {"method": "r²SCAN", "program": "our DFT code", "energy_above_hull_meV_per_atom": 0, "magnetic_order": "none"}, "notes_on_the_results": {"notes": ["The defect is neutral at every Fermi level, with no level found in the gap. No positive state was found to be stable in the gap (though the crossing (+1/0) lies only 0.06 eV inside the valence band). No negative state was found to be stable in the gap (though the crossing (0/−1) lies only 0.07 eV inside the conduction band).", "Counting from the valence-band top, the study from r²SCAN's energies, in the same gap, has (0/−1) at 2.44 eV.", "At a charge of 0, with five unpaired electrons and 97% of the atoms' spin on one Mn, it has 4 P at 2.46 to 2.51 Å, where Mg had 4 P at 2.53 to 2.56 Å.", "HSE06 often makes so wide a gap too narrow, by a few tenths of an eV or, in the widest, by over 2 eV, so levels may lie further from one edge or both than is given, and one just inside the true gap may be missed.", "Another form of this crystal is 2 meV per atom lower, so this one may be unstable to a distortion that this supercell can't hold."]}, "run_times": {"this_property": ["Our DFT code, r²SCAN single point (16 atoms, 36 k-points): 12 s on 4 vCPUs (AMD EPYC).", "Our DFT code, HSE06 single point with band energies (16 atoms, 36 k-points, bands at 6 k-points): 2.0 min on 16 vCPUs (AMD EPYC).", "Our DFT code, r²SCAN single point with band energies (16 atoms, 64 k-points, bands at 4 k-points): 15 s on 4 vCPUs (AMD EPYC).", "Our DFT code, r²SCAN DFPT Γ-point phonons, permittivity and Born charges with their ground state (16 atoms, 48 k-points, 180-point k-mesh for the density and further k-points of its own for the field's response): 90 s on 16 vCPUs (AMD EPYC).", "pydefect, finite-size charge corrections, 43 runs: 2 to 3 s each on 4 vCPUs, summing to 89 s.", "Its runs, timed or not, include those on the perfect crystal, and the semilocal search for the defect's structures."]}}